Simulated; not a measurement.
{"formula": "Ca12Rh5", "space_group": "I4/m", "property": "plasma frequency and Fermi velocity", "method": {"name": "r²SCAN", "program": "The DFT code and BoltzTraP2 26.3.1", "known_error": "In our tests on 28 metals, its plasma frequencies missed the measured ones by 13% in the median and were mostly too high, most of all in the magnets Fe and FeSn, at 1.7 and 2.6 times the measured."}, "notes": ["BoltzTraP2 interpolated the bands from 4122 irreducible k-points. The sums over the Fermi surface are at 300 K, without spin–orbit coupling. The plasma frequency is Drude's, unscreened. All electrons are taken to have one mean free path λ, which isn't calculated. Correlations that make electrons heavier are left out."], "values": {"plasma_frequency_eV": 2.21, "rms_fermi_velocity_1e5_m_per_s": 3.87, "resistivity_times_mean_free_path_1e-16_ohm_m2": 40.6, "lowest_plasma_frequency_eV": 2.1, "highest_plasma_frequency_eV": 2.41, "resistivity_times_mean_free_path_along_best_axis_1e-16_ohm_m2": 34.0, "resistivity_times_mean_free_path_along_worst_axis_1e-16_ohm_m2": 44.9}, "structure": {"cell": {"a": 11.578, "c": 6.68}, "sites": [["Ca", "8h", 0.0582, 0.3756, 0], ["Ca", "16i", 0.1126, 0.822, 0.2531], ["Rh", "2a", 0, 0, 0], ["Rh", "8h", 0.193, 0.5965, 0]], "relaxed_in": "r²SCAN", "starting_structure": "a calculated one from the Open Quantum Materials Database"}, "ground_state": {"method": "r²SCAN", "program": "dft", "energy_above_hull_meV_per_atom": 69, "magnetic_order": "none"}, "notes_on_the_results": {"notes": ["The plasma frequency is 2.10 eV in the ab plane and 2.41 along c, with a root mean square of 2.21. On their own k-mesh, these sums have 0.33 states per eV and atom at the Fermi level.", "The resistivity times λ is 44.9 × 10⁻¹⁶ Ω m² in the ab plane and 34.0 along c, with a harmonic mean of 40.6."]}, "run_times": {"this_property": ["r²SCAN single point with band energies, 15 runs (17 atoms, 96 k-points): from 10 s (bands at 28 k-points) to 1.9 min (bands at 1,031 k-points) on 16 vCPUs, summing to 14 min.", "BoltzTraP2, band interpolation and Boltzmann transport, 5 runs (17 atoms, 6 bands): from 2 s (28 irreducible k-points) to 13 s (1,352 irreducible k-points) on 4 vCPUs (Intel Xeon), summing to 25 s.", "BoltzTraP2, band interpolation and Boltzmann transport (17 atoms, 6 bands, 4,122 irreducible k-points): 56 s on 32 vCPUs (AMD EPYC).", "Together these used 4.2 vCPU-hours."]}}